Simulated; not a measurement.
{"formula": "AgZn2Ga8", "space_group": "C2/m", "property": "orbital make-up of the electronic states", "method": {"name": "r²SCAN, with Löwdin's projections of the states", "program": "our DFT code", "known_error": "In our tests on 61 crystals, our DFT code and VASP agreed within 0.05 eV on a centre and 1 point on a share nine times in ten, but another choice of orbitals often changes a share by 10 to 60% of itself, and typically moves a centre by 0.1 eV, or by 0.3 for an early metal's d and 0.7 for a metal's p."}, "notes": ["Our DFT code projects the states on free atoms' orbitals, made orthogonal by Löwdin's method, and our own script averages over energy, so counts and shares are approximate.", "A shell's centre is the mean energy of the middle 80% of its filled states, over all its element's atoms, and its marks are the means around their 10% and 90% points. Its count includes its share of the bonds, so a formally empty shell has one too.", "In our tests against measurement (in arXiv:1505.05245 and arXiv:2007.11150), r²SCAN put the d states of Zn and Cd 1.6 to 3.2 eV too high.", "Energies are from the Fermi level, and states are counted down to −12 eV, or −17 for Zn 3d, Ga 4s and Ga 4p. A shell may have gaps between its marks, so its centre is a mean and needn't be a level. Weight in a distant band can pull a mark far out, and the centre too.", "Densities of states are of both spins, and are converged to about 5%, except beside narrow peaks and in dips. Those at the Fermi level are averaged over about 0.1 eV, so beside a steep edge they take in its tail.", "The rest of the states lies in shells that aren't named, such as most elements' outer s, or in no orbital, as between the atoms. Most metals' empty p shells aren't projected on, so their neighbours' counts and shares take in part of that weight."], "values": {"filled_shells": {"Ag 4d": {"electrons_per_atom": 9.7, "centre_eV": -5.91, "lower_mark_eV": -7.1, "upper_mark_eV": -4.6}, "Zn 3d": {"electrons_per_atom": 10.0, "centre_eV": -7.88, "lower_mark_eV": -8.2, "upper_mark_eV": -7.3}, "Ga 4s": {"electrons_per_atom": 1.2, "centre_eV": -5.99, "lower_mark_eV": -10.1, "upper_mark_eV": -1.5}, "Ga 4p": {"electrons_per_atom": 2.1, "centre_eV": -3.84, "lower_mark_eV": -8.7, "upper_mark_eV": -0.7}}, "states_at_the_fermi_level_per_eV_per_atom": 0.27, "mean_states_per_eV_per_atom_in_ranges_from_the_fermi_level": {"−1.5 to 0 eV": 0.35, "−0.3 to 0 eV": 0.31, "0 to 0.3 eV": 0.26, "0 to 1.5 eV": 0.32}, "shares_at_the_fermi_level_percent": {"Ga 4p": 69, "Ga 4s": 19, "Ag 4d": 2, "Zn 3d": 1, "the rest": 10}, "states_at_the_fermi_level_per_eV_per_atom_of_its_element": {"Ag 4d": 0.054, "Zn 3d": 0.008, "Ga 4s": 0.072, "Ga 4p": 0.26}}, "structure": {"cell": {"a": 10.75, "b": 8.263, "c": 4.701, "beta": 101.32}, "sites": [["Ag", "2a", 0, 0, 0], ["Zn", "4i", 0.1274, 0, 0.5646], ["Ga", "4i", 0.2501, 0, 0.1431], ["Ga", "4i", 0.3734, 0, 0.7066], ["Ga", "8j", 0.0662, 0.2882, 0.7776]], "relaxed_in": "r²SCAN", "starting_structure": "a calculated one from the Alexandria database"}, "ground_state": {"method": "r²SCAN", "program": "our DFT code", "energy_above_hull_meV_per_atom": 109, "magnetic_order": "none"}, "notes_on_the_results": {"notes": ["Within 1.5 eV of the Fermi level the density of states, per eV and atom and averaged over about 0.1 eV, is highest (0.43) at −1.35 eV. Within 1.5 eV of the Fermi level it is lowest (0.25) at +0.15 eV."]}, "run_times": {"this_property": ["Our DFT code, r²SCAN single point with density of states (11 atoms, 288 k-points, 1,400-point k-mesh for the density of states): 68 s on 16 vCPUs (Intel Xeon)."]}}